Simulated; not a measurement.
{"formula": "SrSiO3", "space_group": "Pm-3m", "property": "point defect", "of": {"defect": "Sr vacancy"}, "method": {"name": "r²SCAN supercell at one k-point, searched from several starting structures in PBEsol, corrected for its size, and set against HSE06's band edges", "program": "VASP 6.6.1, with our DFT code for the band edges and the permittivity, and pydefect 0.10.1 for the correction", "known_error": "This sort of defect wasn't checked systematically, but donors' levels deeper than 0.1 eV were 0.4 eV from measured ones on average, and anion vacancies' 0.6 eV, and localised holes were up to 0.8 eV too deep; formation energies were 0.5 eV off for Schottky and Frenkel pairs, nearly all in halides, and a like calculation of neutral oxygen vacancies was 0.8 eV off."}, "notes": ["At a charge of 0 or above, the vacancy's holes can bond the anions around it in many ways. So further starting structures brought those anions together, or moved one towards the empty site. The most promising new structures, if any, were also relaxed in r²SCAN, and count where it finds them clearly lower. A still lower one isn't ruled out.", "The remaining notes are on the crystal's structure and ground state.", "The gap in r²SCAN is typically 20 to 30% too narrow, by our tests."], "caution": "Some of these results are doubtful; see the notes after them.", "values": {"host_band_gap_eV": 4.71, "stable_charges": null, "transition_levels": [{"charges": "0/-1", "above_valence_band_eV": null, "below_conduction_band_eV": null}, {"charges": "-1/-2", "above_valence_band_eV": 0.83, "below_conduction_band_eV": 3.89, "kind": "hole localised at the defect"}], "formation_energy_with_fermi_level_at_valence_band_top_eV": {"+2": 3.78, "0": null, "-1": 4.14, "-2": 4.97}, "formation_energy_with_fermi_level_in_mid_gap_eV": 0.26, "growth_for_these_energies": {"favours_the_defect": "most", "chemical_potentials_from_elements_at_0_K_eV": {"Sr": -5.91}, "in_equilibrium_with": ["the phases into which the crystal would decompose, in its place", "O₂ gas at 1000 K and 1 bar", "solid SiO₂ from the Materials Project", "solid Sr₂SiO₄ from the Materials Project"]}, "opposite_growth": {"chemical_potentials_from_elements_at_0_K_eV": {"Sr": -2.47}, "in_equilibrium_with": ["the phases into which the crystal would decompose, in its place", "elemental Si", "solid SiO₂ from the Materials Project", "solid Sr₂SiO₄ from the Materials Project"], "adds_to_formation_energy_eV": 3.43}, "unpaired_electrons": {"-1": 1, "-2": 0}, "capture_of_a_carrier": {"charge_before": -1, "captures": "electron", "zero_phonon_line_eV": 3.89, "relaxation_energy_eV": 1.14, "mean_phonon_energy_meV": 75, "huang_rhys_factor": 15.2, "classical_barrier_to_nonradiative_capture_eV": 1.66, "emission_peak_if_radiative_eV": 2.75, "emission_width_at_300_K_eV": 0.73}}, "structure": {"cell": {"a": 3.658}, "sites": [["Sr", "1a", 0, 0, 0], ["Si", "1b", 0.5, 0.5, 0.5], ["O", "3c", 0, 0.5, 0.5]], "relaxed_in": "r²SCAN", "starting_structure": "a calculated one from the Materials Project"}, "ground_state": {"method": "r²SCAN", "program": "our DFT code", "energy_above_hull_meV_per_atom": 278, "magnetic_order": "none"}, "notes_on_the_results": {"notes": ["Charges from +2 to −2 were calculated, in a supercell of 80 atoms whose images lie 10.3 Å apart. There, at one mean-value k-point, away from Γ, VASP relaxed 19 defect structures with PBEsol, and then, with r²SCAN, the best at each charge that the defect held. A relaxation stops, often at its first step in the second functional, once it is predicted to gain under 4 meV more in the first or 8 meV in the second, and that gain is counted. One that runs out of steps may have up to 50 meV left. The size correction (after Kumagai and Oba) uses a static permittivity of 21.", "Aligned by the mean electrostatic potential, HSE06's valence-band top lies 0.89 eV below r²SCAN's, and its conduction-band bottom 0.08 eV above r²SCAN's, whose gap is 3.74 eV with the supercell's settings. Unless it is said below, a deep level stays put while those edges move, so its depth changes by that edge's shift.", "The level (0/−1) isn't given: a further hole may well be held like the one before it, but this method can't show how deeply. At the level (−1/−2) the hole is localised on a single O (one with 2 Si and 3 Sr neighbours). Its energy is taken from the orbital that it empties, in the distorted cell with that orbital filled, since r²SCAN would spread it out, and moves with the valence-band top from r²SCAN to HSE06.", "At a charge of −2, its 12 nearest O (at first 2.59 Å away) move by under 0.05 Å on average. At a charge of +2, one O atom nearby moves 1.3 Å, and then has 1 O at 1.49 Å and 1 Si at 1.71 Å, while one other O atom moves 1.3 Å, and 4 atoms have between them formed 2 O–O bonds of 1.49 to 1.52 Å. At a charge of −1 the defect has the localised hole. 59% of its orbital is on one O. The O's 2 bonds to Si, of 1.78 Å, lengthen by 0.11 Å, and its 3 bonds to Sr, of 2.57 Å, lengthen by between 0.02 and 0.12 Å.", "At a charge of 0 it or the atoms near it can rearrange, but the best such structure that was found misses being stable by 0.58 eV where it comes nearest: its 12 nearest O (at first 2.59 Å away) move by up to 0.2 Å outwards and 0.3 Å inwards, and two O have formed a bond of 1.57 Å.", "These energies put the crystal 222 meV per atom above its competing phases of other formulas, so it is taken as level with them, which narrows the chemical potentials' range or fixes them.", "At a charge of −1 the defect can capture an electron from the conduction-band bottom, which frees 3.89 eV. The atoms then move, by 1.3 amu^½ Å in mass-weighted distance, and give 1.14 eV to phonons, so the emission peaks at 2.75 eV. Of that relaxation, 0.46 eV is the correction for the cell's size, mostly for the ions' polarisation beyond it. The motion and its forces are only those within the cell. By the forces that set off that motion, the phonons' mean energy is 75 meV, and so the Huang–Rhys factor is 15. That makes the band 0.69 eV wide at half its height in the cold, and 0.73 eV at 300 K. The two states' parabolas cross 1.7 eV up, which is the classical barrier to capture without light. Any error in HSE06's gap passes into these energies. Stiff modes rule the phonons' mean energy, so the Huang–Rhys factor is a lower bound. In our tests in GaN, this method's emission peaks were 0.15 to 0.9 eV too low.", "These further numbers aren't settled. By r²SCAN's own states, at +2, 0 and −2, without the trapped one, (+2/−2) lies 0.30 eV above the valence-band top.", "By this method a hole also traps itself in the perfect crystal, by 0.32 eV, so no more than the rest of its depth binds it to the defect. Whether a charge more positive than 0 is stable isn't known, since that turns on an energy that this method can't give.", "These numbers aren't settled, and are only for information. The charges that came out stable are +2, −1 and −2. With the Fermi level at the valence-band top, the formation energy came out at 4.09 eV or less at a charge of 0. A bound isn't a run's energy, but that of the next charge with a weakly bound carrier added. Counted from the valence-band top, the runs put the level (+2/−1) at 0.12 eV.", "O₂ is taken as no richer than at 1000 K and 1 bar, and all else is at 0 K. With the Fermi level less than 2.23 eV below the conduction-band bottom its energy is below zero, so it would form until it had pushed the Fermi level back. No growth is in equilibrium with so unstable a crystal. Its own atoms' chemical potentials are on average 0.22 eV higher than those that are used, and one element's may be many times that, which would shift the formation energies, but not the levels.", "Only the nearest neighbours are listed, so longer bonds may be left out. HSE06 often makes so wide a gap too narrow, by a few tenths of an eV or, in the widest, by over 2 eV, so levels may lie further from one edge or both than is given, and one just inside the true gap may be missed. The edges' error also passes into the formation energies of charged states, and of those with a shallow or localised carrier.", "The remaining notes are on the crystal's structure and ground state.", "The crystal lies 278 meV per atom above another structure of this formula, a measured one (COD 2006166) in space group C2/c."]}, "run_times": {"this_property": ["Our DFT code, r²SCAN single point (5 atoms, 256 k-points): 5 s on 4 vCPUs (Intel Xeon Platinum 8259CL).", "Our DFT code, HSE06 single point with band energies (5 atoms, 5×5×5 k-mesh, bands at 1 k-point): 6 s on 16 vCPUs (AMD EPYC).", "Our DFT code, r²SCAN single point with band energies (5 atoms, 500 k-points, bands at 4 k-points): 5 s on 4 vCPUs (AMD EPYC).", "Our DFT code, r²SCAN DFPT Γ-point phonons, permittivity and Born charges with their ground state (5 atoms, 256 k-points, further k-points of its own for the field's response): 11 s on 4 vCPUs (AMD EPYC).", "pydefect, finite-size charge corrections, 23 runs: 2 to 4 s each on 4 vCPUs, summing to 51 s.", "Its runs, timed or not, include those on the perfect crystal, and any on an element, but not those behind its hull of competing phases."]}}